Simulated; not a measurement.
{"film": "amorphous In–Ga–Zn oxide (In:Ga:Zn = 1:2:1)", "defect": "one added H", "method": "Plane-wave PAW DFT in VASP 6.6.1, with the potentials In_d, Ga_d_GW, Zn, O and H, at 450 eV, in a periodic amorphous cell of about 72 metal atoms, made self-consistent at the one k-point (¼, ¼, ¼). Each run begins with a rough one in PBEsol, which in a charged cell gives a BRMIX warning, as it starts from neutral atoms. Every run is a single point at a structure that r²SCAN relaxed in our DFT code, in a cell that a learned potential had quenched. A defect's structure is a minimum from a search about one site. It needn't be the lowest there, nor its charge the stable one. The cell has one defect for about 100 O, and a uniform background cancels any charge. Its O are matched to the perfect film's by the least movement, which also names any vacant site, and a distance from the defect is from the nearest of that site and its H. r²SCAN and LAK are meta-GGAs, and HSE06 is a screened hybrid. A shift is a core electron's binding energy, as XPS sees it, less its element's mean in the perfect cell. An initial-state shift has no hole, and is that of the depth of r²SCAN's 1s level, for the metals too. A shift with the hole comes from the cost in total energy of taking an electron from one atom's O 1s, In 3d, Ga 2p or Zn 2p shell and out of the cell, while the valence electrons relax, without spin, and the atoms and the other core electrons are held. That cost less the 1s level's depth is set against its mean over eight O, or two atoms of that metal, drawn at random from the perfect cell, and the difference is added to the initial-state shift. A defect's cell is aligned with the perfect one on the levels of the half of the atoms that lie furthest from the defect. The atoms described are any hydroxyl's O, the nearest metal to any H on metal and, where electrons are trapped, the nearby metal or pair of metals whose spheres gain most s electrons in r²SCAN. Beside an H, those must also match the metals that hold the electrons in our DFT code. If that leaves no O or no metal, the most changed one is added, which is that within 4 Å whose 1s level the defect moves most, up or down. In, Ga and Zn count as bonded to O within 2.65, 2.35 and 2.5 Å, and to H within 2.45, 2.2 and 2.25, and H to O within 1.3. Sites with no such form, which can be most of them, give no value. Two sites that lead to one form count once, and a quantity is over those that have it in all its methods.", "film's_making": "The film is modelled by 8 cubic, periodic and stoichiometric cells of 171 atoms, with no surface and no hydrogen of their own. A learned potential cooled each from a melt, at 10 K/ps from 1,900 to 700 K, at no pressure. r²SCAN relaxed the cells to zero pressure, though a cube keeps a shear stress of about 1 GPa, and aged them: it put a vacancy (neutral, and +2) or a proton at each O, or a hydride beside each metal atom, relaxed, undid that and relaxed again, and kept any form that was over 0.04 eV lower with no O–O or metal–metal bond. A wider search can still find lower ones. A sputtered or ALD film isn't made so, and its structure may differ.", "known_errors": "An initial-state shift can have the wrong sign beside a defect: in our first 450 or so defects, r²SCAN's hole added 0.4 to 1.0 eV at a hydroxyl, and took 0.3 to 1.0 eV from a metal with trapped electrons, 0.2 ± 0.1 from a hydride's metal and 0.1 ± 0.2 from an O beside a vacancy. Beside a charged defect that was alone, with no free carriers, the shifts would be roughly 0.2 eV higher for each positive charge and lower for each negative one, which can be 100% of them, and that isn't added. The few drawn atoms leave the zero of the shifts with a hole unsure by about 0.04 eV, or 8% of a shift of 0.5 eV. In five defects' cells, a cutoff of 600 eV or four k-points moved r²SCAN's shifts by at most 0.01 eV, or 2% of their mean size. Between gases, such shifts were within about 5% of those of PySCF with all electrons, though each metal had only two or three gases. No larger cell was tried, and no second code has repeated a film.", "lab_check": "Against hydroxyls' measured O 1s shifts in eight crystalline hydroxides and oxyhydroxides, r²SCAN's were 14% (0.16 eV) off on average, mostly too small, which passes our bar of 25%. LAK's and HSE06's were 12% off. In amorphous InGaZnO₄, ZnGa₂O₄ and ZnAl₂O₄, seven separations of O 1s from a metal's line, less the same in that metal's own oxide, were 92% (0.23 eV) off in r²SCAN, which misses that bar, though the sources themselves scatter by 0.1 to 0.3 eV. The shifts of metal–metal bonds in GaSe and InSe had the right sign and were 33% too small, but are too few for a test. No shift at a vacancy or a hydride was checked.", "summary_of": "XPS shifts", "density_g/cm³": 5.66, "cells": 8, "the Ga 2p shift of a metal with a share of the trapped electrons at charge −1 (with two electrons trapped on metals), with the hole, in eV": {"values": 17, "how_many_of_those_are_of_a_form_that": {"is of a sort that in HSE06 is almost never as stable as charge +1, except in Ga-rich films with no In": 17, "leaves a lasting rearrangement of the film": 13, "lies over another that a wider search found at its site": 2, "is shallow in r²SCAN, and may ionise in a larger cell": 2}, "mean": {"r²SCAN": -0.46, "LAK": -0.5, "HSE06": -0.51}, "standard_deviation": {"r²SCAN": 0.35, "LAK": 0.36, "HSE06": 0.39}, "least": {"r²SCAN": -1.13, "LAK": -1.23, "HSE06": -1.23}, "most": {"r²SCAN": 0.04, "LAK": 0.03, "HSE06": 0.0}}, "the Ga 2p shift of the most changed metal within 4 Å at charge +1, with the hole, in eV": {"values": 9, "how_many_of_those_are_of_a_form_that": {"leaves a lasting rearrangement of the film": 1}, "mean": {"LAK": 0.2}, "standard_deviation": {"r²SCAN": 0.33, "LAK": 0.33, "HSE06": 0.34}, "least": {"r²SCAN": -0.23, "LAK": -0.23, "HSE06": -0.25}, "most": {"r²SCAN": 0.84, "LAK": 0.86, "HSE06": 0.86}, "mean_by_the_atom's_neighbours,_or_for_a_hydroxyl's_H_by_its_O's": {"4 O (5 values)": {"r²SCAN": 0.18, "LAK": 0.18, "HSE06": 0.17}, "5 O (4 values)": {"r²SCAN": 0.2, "LAK": 0.22, "HSE06": 0.21}}}, "the Ga 2p shift of the nearest metal to an H on metal at charge −1, with the hole, in eV": {"values": 15, "how_many_of_those_are_of_a_form_that": {"leaves a lasting rearrangement of the film": 9, "is of a sort that usually isn't the lowest at this charge": 15}, "mean": {"r²SCAN": -0.3, "LAK": -0.29, "HSE06": -0.33}, "standard_deviation": {"LAK": 0.33, "HSE06": 0.33}, "least": {"r²SCAN": -0.74, "LAK": -0.72, "HSE06": -0.79}, "most": {"r²SCAN": 0.3, "HSE06": 0.25}, "mean_by_the_atom's_neighbours,_or_for_a_hydroxyl's_H_by_its_O's": {"3 O and 1 H (7 values)": {"r²SCAN": -0.29, "LAK": -0.31, "HSE06": -0.34}, "4 O and 1 H (8 values)": {"r²SCAN": -0.3, "LAK": -0.28, "HSE06": -0.33}}}, "the In 3d shift of a metal with a share of the trapped electrons at charge −1 (with two electrons trapped on metals), with the hole, in eV": {"values": 27, "how_many_of_those_are_of_a_form_that": {"is of a sort that in HSE06 is almost never as stable as charge +1, except in Ga-rich films with no In": 27, "leaves a lasting rearrangement of the film": 20, "lies over another that a wider search found at its site": 4, "is shallow in r²SCAN, and may ionise in a larger cell": 11}, "mean": {"r²SCAN": -0.4, "LAK": -0.41, "HSE06": -0.47}, "standard_deviation": {"r²SCAN": 0.31, "HSE06": 0.35}, "least": {"r²SCAN": -0.9, "LAK": -0.93}, "most": {"r²SCAN": 0.35, "LAK": 0.38, "HSE06": 0.34}, "mean_by_the_atom's_neighbours,_or_for_a_hydroxyl's_H_by_its_O's": {"3 O (9 values)": {"r²SCAN": -0.33, "LAK": -0.33, "HSE06": -0.38}, "4 O (13 values)": {"r²SCAN": -0.44, "LAK": -0.44, "HSE06": -0.51}, "5 O (4 values)": {"r²SCAN": -0.39, "LAK": -0.4, "HSE06": -0.48}}}, "the In 3d shift of the most changed metal within 4 Å at charge +1, with the hole, in eV": {"values": 10, "how_many_of_those_are_of_a_form_that": {"leaves a lasting rearrangement of the film": 3}, "mean": {"r²SCAN": 0.45, "LAK": 0.47, "HSE06": 0.47}, "standard_deviation": {"r²SCAN": 0.34, "LAK": 0.35, "HSE06": 0.37}, "least": {"r²SCAN": 0.04, "LAK": 0.08, "HSE06": 0.02}, "most": {"r²SCAN": 1.0, "LAK": 1.05, "HSE06": 1.05}, "mean_by_the_atom's_neighbours,_or_for_a_hydroxyl's_H_by_its_O's": {"5 O (4 values)": {"r²SCAN": 0.65, "LAK": 0.68, "HSE06": 0.67}, "6 O (5 values)": {"r²SCAN": 0.18, "LAK": 0.2, "HSE06": 0.18}}}, "the In 3d shift of the nearest metal to an H on metal at charge −1, with the hole, in eV": {"values": 4, "how_many_of_those_are_of_a_form_that": {"is of a sort that usually isn't the lowest at this charge": 4, "leaves a lasting rearrangement of the film": 1}, "mean": {"r²SCAN": 0.04, "LAK": 0.04, "HSE06": 0.01}, "standard_deviation": {"LAK": 0.31, "HSE06": 0.35}, "least": {"r²SCAN": -0.26, "LAK": -0.26, "HSE06": -0.33}, "most": {"r²SCAN": 0.4, "LAK": 0.4, "HSE06": 0.41}}, "the O 1s shift of a hydroxyl's O at charge +1, with the hole, in eV": {"values": 32, "how_many_of_those_are_of_a_form_that": {"lies over another that a wider search found at its site": 2, "leaves a lasting rearrangement of the film": 7}, "mean": {"r²SCAN": 1.49, "LAK": 1.61, "HSE06": 1.51}, "standard_deviation": {"r²SCAN": 0.43, "LAK": 0.43, "HSE06": 0.44}, "least": {"r²SCAN": 0.75, "LAK": 0.92, "HSE06": 0.75}, "most": {"r²SCAN": 2.34, "LAK": 2.46, "HSE06": 2.39}, "mean_by_the_atom's_neighbours,_or_for_a_hydroxyl's_H_by_its_O's": {"Ga2 (8 values)": {"r²SCAN": 1.79, "LAK": 1.91, "HSE06": 1.82}, "GaZn (5 values)": {"r²SCAN": 1.44, "LAK": 1.57, "HSE06": 1.46}, "In2Zn (3 values)": {"r²SCAN": 1.33, "LAK": 1.47, "HSE06": 1.35}, "InGa (5 values)": {"r²SCAN": 1.41, "LAK": 1.54, "HSE06": 1.44}, "InGaZn (3 values)": {"r²SCAN": 1.69, "LAK": 1.8, "HSE06": 1.71}}}, "the O 1s shift of a hydroxyl's O at charge −1 (with two electrons trapped on metals), with the hole, in eV": {"values": 33, "how_many_of_those_are_of_a_form_that": {"is of a sort that in HSE06 is almost never as stable as charge +1, except in Ga-rich films with no In": 33, "leaves a lasting rearrangement of the film": 22, "lies over another that a wider search found at its site": 4, "is shallow in r²SCAN, and may ionise in a larger cell": 12}, "mean": {"r²SCAN": 1.03, "LAK": 1.14, "HSE06": 1.01}, "standard_deviation": {"r²SCAN": 0.58, "LAK": 0.59, "HSE06": 0.61}, "least": {"r²SCAN": -0.06, "LAK": 0.05, "HSE06": -0.14}, "most": {"r²SCAN": 2.12, "LAK": 2.26, "HSE06": 2.15}, "mean_by_the_atom's_neighbours,_or_for_a_hydroxyl's_H_by_its_O's": {"Ga2 (4 values)": {"r²SCAN": 1.61, "LAK": 1.73, "HSE06": 1.62}, "GaZn (5 values)": {"r²SCAN": 0.99, "LAK": 1.08, "HSE06": 0.96}, "In2Ga (5 values)": {"r²SCAN": 1.19, "LAK": 1.31, "HSE06": 1.2}, "InGa (5 values)": {"r²SCAN": 0.77, "LAK": 0.89, "HSE06": 0.74}}}, "the O 1s shift of the most changed O within 4 Å at charge −1, with the hole, in eV": {"values": 31, "how_many_of_those_are_of_a_form_that": {"leaves a lasting rearrangement of the film": 17, "is of a sort that usually isn't the lowest at this charge": 31}, "mean": {"r²SCAN": -0.23, "LAK": -0.24, "HSE06": -0.25}, "standard_deviation": {"r²SCAN": 0.44, "LAK": 0.44, "HSE06": 0.46}, "least": {"r²SCAN": -0.85, "LAK": -0.88, "HSE06": -0.89}, "most": {"r²SCAN": 0.75, "LAK": 0.76, "HSE06": 0.77}, "mean_by_the_atom's_neighbours,_or_for_a_hydroxyl's_H_by_its_O's": {"Ga2Zn (6 values)": {"r²SCAN": -0.38, "LAK": -0.4, "HSE06": -0.4}, "InGa2 (4 values)": {"r²SCAN": -0.49, "LAK": -0.5, "HSE06": -0.51}, "InGa2Zn (4 values)": {"r²SCAN": 0.01, "LAK": -0.01, "HSE06": 0.0}, "InGaZn (3 values)": {"r²SCAN": -0.33, "HSE06": -0.34}}}, "the Zn 2p shift of a metal with a share of the trapped electrons at charge −1 (with two electrons trapped on metals), with the hole, in eV": {"values": 10, "how_many_of_those_are_of_a_form_that": {"is of a sort that in HSE06 is almost never as stable as charge +1, except in Ga-rich films with no In": 10, "leaves a lasting rearrangement of the film": 4, "is shallow in r²SCAN, and may ionise in a larger cell": 3}, "mean": {"r²SCAN": -0.22, "LAK": -0.27, "HSE06": -0.29}, "standard_deviation": {"r²SCAN": 0.3, "HSE06": 0.33}, "least": {"r²SCAN": -0.6, "LAK": -0.68, "HSE06": -0.72}}, "the Zn 2p shift of the most changed metal within 4 Å at charge +1, with the hole, in eV": {"values": 13, "how_many_of_those_are_of_a_form_that": {"lies over another that a wider search found at its site": 2, "leaves a lasting rearrangement of the film": 3}, "mean": {"r²SCAN": 0.28, "LAK": 0.28, "HSE06": 0.29}, "standard_deviation": {"LAK": 0.34, "HSE06": 0.33}, "least": {"r²SCAN": -0.37, "LAK": -0.41, "HSE06": -0.39}, "most": {"r²SCAN": 0.94, "LAK": 0.97, "HSE06": 0.97}}, "the Zn 2p shift of the nearest metal to an H on metal at charge −1, with the hole, in eV": {"values": 12, "how_many_of_those_are_of_a_form_that": {"is of a sort that usually isn't the lowest at this charge": 12, "leaves a lasting rearrangement of the film": 7}, "mean": {"r²SCAN": -0.03, "LAK": -0.04, "HSE06": -0.06}, "standard_deviation": {"r²SCAN": 0.27, "LAK": 0.28, "HSE06": 0.27}, "least": {"r²SCAN": -0.47, "LAK": -0.47, "HSE06": -0.52}, "most": {"r²SCAN": 0.46, "LAK": 0.48, "HSE06": 0.44}, "mean_by_the_atom's_neighbours,_or_for_a_hydroxyl's_H_by_its_O's": {"3 O and 1 H (9 values)": {"r²SCAN": 0.0, "LAK": -0.02, "HSE06": -0.03}, "4 O and 1 H (3 values)": {"r²SCAN": -0.11, "LAK": -0.09}}}, "the change from the perfect film in the mean initial-state shift of the O other than a hydroxyl's within 4 Å of the defect at charge +1, in eV": {"values": 32, "how_many_of_those_are_of_a_form_that": {"lies over another that a wider search found at its site": 2, "leaves a lasting rearrangement of the film": 7}, "mean": {"r²SCAN": 0.11}, "standard_deviation": {"r²SCAN": 0.07}, "least": {"r²SCAN": -0.02}, "most": {"r²SCAN": 0.26}}, "the change from the perfect film in the mean initial-state shift of the O other than a hydroxyl's within 4 Å of the defect at charge −1 (with two electrons trapped on metals), in eV": {"values": 33, "how_many_of_those_are_of_a_form_that": {"is of a sort that in HSE06 is almost never as stable as charge +1, except in Ga-rich films with no In": 33, "leaves a lasting rearrangement of the film": 22, "lies over another that a wider search found at its site": 4, "is shallow in r²SCAN, and may ionise in a larger cell": 12}, "mean": {"r²SCAN": -0.04}, "standard_deviation": {"r²SCAN": 0.11}, "most": {"r²SCAN": 0.24}}, "the change from the perfect film in the mean initial-state shift of the O within 4 Å of the defect at charge −1, in eV": {"values": 31, "how_many_of_those_are_of_a_form_that": {"leaves a lasting rearrangement of the film": 17, "is of a sort that usually isn't the lowest at this charge": 31}, "mean": {"r²SCAN": -0.08}, "standard_deviation": {"r²SCAN": 0.12}, "least": {"r²SCAN": -0.29}, "most": {"r²SCAN": 0.21}}, "the change from the perfect film in the number of the cell's O other than a hydroxyl's with an initial-state shift of over +0.8 eV at charge +1": {"values": 32, "how_many_of_those_are_of_a_form_that": {"lies over another that a wider search found at its site": 2, "leaves a lasting rearrangement of the film": 7}, "mean": {"r²SCAN": 0.5}, "standard_deviation": {"r²SCAN": 1.24}, "least": {"r²SCAN": -3.0}, "most": {"r²SCAN": 3.0}}, "the change from the perfect film in the number of the cell's O other than a hydroxyl's with an initial-state shift of over +0.8 eV at charge −1 (with two electrons trapped on metals)": {"values": 33, "how_many_of_those_are_of_a_form_that": {"is of a sort that in HSE06 is almost never as stable as charge +1, except in Ga-rich films with no In": 33, "leaves a lasting rearrangement of the film": 22, "lies over another that a wider search found at its site": 4, "is shallow in r²SCAN, and may ionise in a larger cell": 12}, "mean": {"r²SCAN": 0.0}, "standard_deviation": {"r²SCAN": 1.15}, "least": {"r²SCAN": -3.0}, "most": {"r²SCAN": 3.0}}, "the change from the perfect film in the number of the cell's O with an initial-state shift of over +0.8 eV at charge −1": {"values": 31, "how_many_of_those_are_of_a_form_that": {"leaves a lasting rearrangement of the film": 17, "is of a sort that usually isn't the lowest at this charge": 31}, "standard_deviation": {"r²SCAN": 0.87}, "least": {"r²SCAN": -2.0}, "most": {"r²SCAN": 2.0}}}